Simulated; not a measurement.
{"series": "Co(tmeda)Cl2* + Si* → Co(tmeda)Cl* + SiCl* (tmeda is tetramethylethylenediamine, C6H16N2) on CoSi(100)", "what_changes": "the layer that covers the face", "about": "These values are gathered from the members' own records, and the series may have further members that aren't given here. A pair of members is compared in the methods that have both. The methods disagree on it if two put it in opposite orders, each by more than any stated margin, and it's otherwise too close to tell if one is within that margin. Signs are counted likewise. A percentage is null where the mean size is within the margin. Agreement between methods doesn't show that they're right.", "quantities": [{"quantity": "the top above the reactants, in eV", "methods_and_checks": ["Plane-wave PAW DFT. rev-vdW-DF2 made the structures and vibrations, from starts that learned potentials proposed, and r²SCAN+rVV10, optB88-vdW and RPBE are single points on those structures. optB88-vdW is close kin to rev-vdW-DF2, so their agreement shows little. RPBE has no dispersion, so it binds large fragments too weakly, to the slab and to each other. A star marks what is adsorbed. Energies are electronic, with no zero-point energy unless they say so. PET-MAD ran with D3 dispersion. A covered cell keeps its whole layer, and no barrier to getting through that is counted. Against 15 barriers of small molecules on Ru, Rh, Ir and NiAl, derived from measurements (three are those of functionals that match molecular beams, one of them RPBE), the mean absolute error was 0.41 eV (46% of the mean size) in rev-vdW-DF2, 0.50 (55%) in r²SCAN+rVV10, 0.35 (39%) in optB88-vdW and 0.16 (18%) in RPBE. On average rev-vdW-DF2 put the 7 from the gas 0.56 eV (77%) too low, the 5 splittings on the surface 0.29 eV (31%) too low and the 3 recombinations 0.28 eV (22%) too high. In rev-vdW-DF2, 29 differences between them of over 0.2 eV (0.87 on average) were 58% off, and 86% had the right sign. So rev-vdW-DF2 missed our pass mark (0.2 eV and 25%, with differences under 50% off and 85% right in sign). RPBE met it. Trends between faces are barely tested. No measured case had a halogen, a precursor or a large ligand, or was on Mo or a silicide. That check is of clean faces. Among spectators only two values were checked, water's binding among O on Ru and CO's barrier to burning among O on Rh (with 0.44 of a layer, against the measured 0.5), and the mean absolute error was 0.18 eV (20% of the mean size) in rev-vdW-DF2, 0.33 (37%) in r²SCAN+rVV10, 0.18 (21%) in optB88-vdW and 0.27 (30%) in RPBE. These are too few for a pass."], "members": [{"member": "none", "rev-vdW-DF2": 0.37, "r²SCAN+rVV10": 0.43, "optB88-vdW": 0.37, "RPBE": 0.3}, {"member": "Si*, 22 in the cell, or 14.1 a nm²", "note": "Its own record lists doubts.", "rev-vdW-DF2": 0.63, "optB88-vdW": 0.47, "RPBE": 0.63}]}]}